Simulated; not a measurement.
{"formula": "C5H4CuN2O4", "space_group": "P2_1/c", "property": "magnetic ground state among collinear orders", "method": {"name": "r²SCAN+rVV10", "program": "dft", "known_error": "On insulators without a U in our tests, it told rightly whether a magnet has a net moment or is an antiferromagnet in 124 of 135, missed measured ordered moments by 0.4 μB on average, and gave an order to 9 of 22 that really have none. Its competing phases and elements may have used any of our builds. Put on one zero, their energies agreed within 0.13 meV per atom in nine of ten, but about one magnetic run in fifty ended in another state."}, "notes": ["The moments are spins alone, and a site's is that within a sphere whose radius is about 0.4 of its atom's shortest bond.", "A label such as O1 counts that element's sites, in the structure's order.", "r²SCAN binds monovalent Cu in oxides too weakly against divalent Cu and the metal, by about 0.1 eV for each Cu atom in our test against measurement. So it makes Cu₂O unstable against CuO and Cu, though the real one is stable.", "Without a U, the gap in r²SCAN+rVV10 of a compound with moments on an open d shell can be several times too narrow."], "caution": "Some of these results are doubtful; see the notes after them.", "values": {"magnetic_order": "antiferromagnetic", "kind_of_order_is_decided_in_this_method": true, "net_moment_μB_per_formula_unit": 0.0, "site_moments_μB": {"Cu": [0.69, -0.69], "O1": [0.05, -0.05], "O3": [0.04, -0.04], "O4": [0.04, -0.04], "N1": [0.05, -0.05]}, "list_of_orders": [{"order": "spins opposed in half of the Cu–Cu pairs at 4.17 Å, all at 5.21 Å and none at 7.70 Å", "energy_meV_per_magnetic_atom": -28}, {"order": "the ground state's order (spins opposed in half of the Cu–Cu pairs at 4.17 Å, all at 5.21 Å and all at 7.70 Å)", "energy_meV_per_magnetic_atom": -28}, {"order": "spins opposed in none of the Cu–Cu pairs at 4.17 Å, all at 5.21 Å and all at 7.70 Å", "energy_meV_per_magnetic_atom": -26}, {"order": "spins opposed in none of the Cu–Cu pairs at 4.17 Å, all at 5.21 Å and none at 7.70 Å", "energy_meV_per_magnetic_atom": -26}, {"order": "spins opposed in all of the Cu–Cu pairs at 4.17 Å, all at 5.21 Å and all at 7.70 Å", "energy_meV_per_magnetic_atom": -26}, {"order": "parallel spins", "energy_meV_per_magnetic_atom": 0}]}, "structure": {"cell": {"a": 8.263, "b": 9.221, "c": 8.331, "beta": 92.48}, "sites": [["Cu", "4e", 0.1272, 0.239, 0.3967], ["C", "4e", 0.0194, 0.014, 0.0914], ["C", "4e", 0.0845, 0.5323, 0.0115], ["C", "4e", 0.4007, 0.0661, 0.8092], ["C", "4e", 0.4338, 0.5643, 0.6831], ["C", "4e", 0.4797, 0.232, 0.4207], ["O", "4e", 0.0251, 0.0826, 0.8115], ["O", "4e", 0.0915, 0.1279, 0.13], ["O", "4e", 0.0923, 0.6599, 0.0652], ["O", "4e", 0.2024, 0.0449, 0.4768], ["N", "4e", 0.3481, 0.1945, 0.8734], ["N", "4e", 0.3869, 0.6928, 0.6125], ["H", "4e", 0.2716, 0.7322, 0.593], ["H", "4e", 0.3165, 0.5139, 0.2623], ["H", "4e", 0.347, 0.4849, 0.7189], ["H", "4e", 0.4812, 0.1275, 0.4781]], "relaxed_in": "r²SCAN+rVV10", "starting_structure": "a measured one from the Crystallography Open Database"}, "ground_state": {"method": "r²SCAN+rVV10", "program": "dft", "energy_above_hull_meV_per_atom": 166}, "notes_on_the_results": {"notes": ["By their coarse meshes of k-points, the list's energies can be several meV off.", "Spins are opposed in half of the Cu–Cu pairs at 4.17 Å and in all at 5.21 Å.", "This is the lowest state found from 14 collinear starts. The list's distances and energies, per Cu, are from rougher runs with fewer k-points, on the structure relaxed from parallel spins. With the two compared states relaxed and with the full k-points, this state lies 28 meV per Cu below parallel spins. The list leaves out further states, from −26 up."]}}